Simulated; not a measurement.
{"formula": "Na2Cu(C5O5)2·6H2O", "space_group": "P-1", "property": "magnetic ground state among collinear orders", "method": {"name": "r²SCAN+rVV10", "program": "dft", "known_error": "On insulators without a U in our tests, it told rightly whether a magnet has a net moment or is an antiferromagnet in 124 of 135, missed measured ordered moments by 0.4 μB on average, and gave an order to 9 of 22 that really have none. Its competing phases and elements may have used one too. Put on one zero, their energies agreed within 0.13 meV per atom in nine of ten, but about one magnetic run in fifty ended in another state."}, "notes": ["The moments are spins alone, and a site's is that within a sphere whose radius is about 0.4 of its atom's shortest bond.", "A label such as O2 counts that element's sites, in the structure's order.", "r²SCAN binds monovalent Cu in oxides too weakly against divalent Cu and the metal, by about 0.1 eV for each Cu atom in our test against measurement. So it makes Cu₂O unstable against CuO and Cu, though the real one is stable.", "Without a U, the gap in r²SCAN+rVV10 of a compound with moments on an open d shell can be several times too narrow."], "caution": "Some of these results are doubtful; see the notes after them.", "values": {"magnetic_order": "ferromagnetic", "kind_of_order_is_decided_in_this_method": false, "net_moment_μB_per_formula_unit": 1.0, "magnetisation_T": 0.029, "site_moments_μB": {"Cu": 0.7, "O2": 0.06}, "list_of_orders": [{"order": "spins opposed in all of the Cu–Cu pairs at 6.14 Å, all at 7.97 Å and all at 8.75 Å", "energy_meV_per_magnetic_atom": -0.4}, {"order": "spins opposed in all of the Cu–Cu pairs at 6.14 Å, all at 7.97 Å and none at 8.75 Å", "energy_meV_per_magnetic_atom": -0.4}, {"order": "spins opposed in none of the Cu–Cu pairs at 6.14 Å, all at 7.97 Å and all at 8.75 Å", "energy_meV_per_magnetic_atom": -0.3}, {"order": "spins opposed in none of the Cu–Cu pairs at 6.14 Å, all at 7.97 Å and none at 8.75 Å", "energy_meV_per_magnetic_atom": -0.3}, {"order": "parallel spins", "energy_meV_per_magnetic_atom": 0}]}, "structure": {"cell": {"a": 6.142, "b": 7.966, "c": 8.753, "alpha": 84.11, "beta": 83.09, "gamma": 70.05}, "sites": [["Na", "2i", 0.2551, 0.0003, 0.422], ["Cu", "1a", 0, 0, 0], ["H", "2i", 0.1558, 0.7666, 0.7114], ["H", "2i", 0.1822, 0.6919, 0.5502], ["H", "2i", 0.3093, 0.1584, 0.9327], ["H", "2i", 0.2683, 0.1714, 0.6949], ["H", "2i", 0.3142, 0.2895, 0.5475], ["H", "2i", 0.4203, 0.9524, 0.8748], ["C", "2i", 0.1984, 0.6363, 0.047], ["C", "2i", 0.2049, 0.6797, 0.2036], ["C", "2i", 0.2611, 0.5111, 0.301], ["C", "2i", 0.2716, 0.4442, 0.0398], ["C", "2i", 0.3099, 0.3644, 0.1975], ["O", "2i", 0.1304, 0.8026, 0.604], ["O", "2i", 0.1389, 0.7522, 0.9361], ["O", "2i", 0.1653, 0.8333, 0.2426], ["O", "2i", 0.2673, 0.4965, 0.4427], ["O", "2i", 0.2782, 0.0475, 0.9119], ["O", "2i", 0.2964, 0.3616, 0.922], ["O", "2i", 0.3484, 0.1666, 0.5927], ["O", "2i", 0.3729, 0.2017, 0.2351]], "relaxed_in": "r²SCAN+rVV10", "starting_structure": "a measured one from the Crystallography Open Database"}, "ground_state": {"method": "r²SCAN+rVV10", "program": "dft", "energy_above_hull_meV_per_atom": 167}, "notes_on_the_results": {"notes": ["By their coarse meshes of k-points, the list's energies can be several meV off.", "The lowest orders that were compared lie within 1 meV per magnetic atom of each other, so in this method the crystal would order only below about 10 K, if at all, unless other pairs of spins couple more strongly.", "Its volume ends 5% smaller than in the measured structure from which it began.", "The magnetic order is undecided, since the lowest states are too close to rank with confidence. One of them has opposed spins and no net moment, and the values are for another.", "No state is clearly lower than this one, of those found from nine collinear starts. The list's distances and energies, per Cu, are from rougher runs with fewer k-points, on the structure relaxed from parallel spins. With the full k-points, and relaxed only where that promised a gain, the best other state lies 0.4 meV per Cu lower. That is so slight that parallel spins are shown by convention. The list leaves out further states, from 0.0 up."]}}